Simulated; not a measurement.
{"formula": "YAu2ZnGa2", "space_group": "P-3m1", "property": "orbital make-up of the electronic states", "method": {"name": "r²SCAN, with Löwdin's projections of the states", "program": "our DFT code", "known_error": "In our tests on 61 crystals, our DFT code and VASP agreed within 0.05 eV on a centre and 1 point on a share nine times in ten, but another choice of orbitals often changes a share by 10 to 60% of itself, and typically moves a centre by 0.1 eV, or by 0.3 for an early metal's d and 0.7 for a metal's p."}, "notes": ["Our DFT code projects the states on free atoms' orbitals, made orthogonal by Löwdin's method, and our own script averages over energy, so counts and shares are approximate.", "A shell's centre is the mean energy of the middle 80% of its filled states, over all its element's atoms, and its marks are the means around their 10% and 90% points. Its count includes its share of the bonds, so a formally empty shell has one too.", "In our tests against measurement (in arXiv:1505.05245 and arXiv:2007.11150), r²SCAN put the d states of Zn and Cd 1.6 to 3.2 eV too high.", "Energies are from the Fermi level, and states are counted down to −12 eV, or −17 for Y 4d, Zn 3d, Ga 4s and Ga 4p. A shell may have gaps between its marks, so its centre is a mean and needn't be a level. Weight in a distant band can pull a mark far out, and the centre too.", "Densities of states are of both spins, and are converged to about 5%, except beside narrow peaks and in dips. Those at the Fermi level are averaged over about 0.1 eV, so beside a steep edge they take in its tail.", "The rest of the states lies in shells that aren't named, such as most elements' outer s, or in no orbital, as between the atoms. Most metals' empty p shells aren't projected on, so their neighbours' counts and shares take in part of that weight.", "The d shell of Y is wide enough to take in part of the neighbours' states, so its weight in the filled states and at the Fermi level can be too high.", "These states are calculated without spin–orbit coupling, which would split Au 5d."], "structure": {"cell": {"a": 4.38, "c": 6.729}, "sites": [["Y", "1a", 0, 0, 0], ["Au", "2d", "1/3", "2/3", 0.2989], ["Zn", "1b", 0, 0, 0.5], ["Ga", "2d", "1/3", "2/3", 0.7265]], "relaxed_in": "r²SCAN", "starting_structure": "a calculated one from the Alexandria database"}, "values": {"filled_shells": {"Y 4d": {"electrons_per_atom": 2.2, "centre_eV": -2.57, "lower_mark_eV": -7.1, "upper_mark_eV": -0.2}, "Au 5d": {"electrons_per_atom": 9.6, "centre_eV": -5.4, "lower_mark_eV": -6.7, "upper_mark_eV": -4.1}, "Zn 3d": {"electrons_per_atom": 10.0, "centre_eV": -7.79, "lower_mark_eV": -8.1, "upper_mark_eV": -7.0}, "Ga 4s": {"electrons_per_atom": 1.3, "centre_eV": -6.89, "lower_mark_eV": -9.5, "upper_mark_eV": -2.1}, "Ga 4p": {"electrons_per_atom": 2.7, "centre_eV": -3.35, "lower_mark_eV": -7.4, "upper_mark_eV": -0.5}}, "states_at_the_fermi_level_per_eV_per_atom": 0.43, "mean_states_per_eV_per_atom_in_ranges_from_the_fermi_level": {"−1.5 to 0 eV": 0.38, "−0.3 to 0 eV": 0.45, "0 to 0.3 eV": 0.4, "0 to 1.5 eV": 0.33}, "shares_at_the_fermi_level_percent": {"Y 4d": 39, "Ga 4p": 37, "Au 5d": 9, "Ga 4s": 2, "the rest": 13}, "states_at_the_fermi_level_per_eV_per_atom_of_its_element": {"Y 4d": 0.99, "Au 5d": 0.11, "Zn 3d": 0.01, "Ga 4s": 0.027, "Ga 4p": 0.48}}, "ground_state": {"method": "r²SCAN", "program": "our DFT code", "energy_above_hull_meV_per_atom": 56, "magnetic_order": "none"}, "notes_on_the_results": {"notes": ["Within 1.5 eV of the Fermi level the density of states, per eV and atom and averaged over about 0.1 eV, is highest (0.45) at −0.10 eV. Within 1.5 eV of the Fermi level it is lowest (0.28) at +0.70 eV."]}, "run_times": {"this_property": ["Our DFT code, r²SCAN single point with density of states (6 atoms, 486 k-points, 2,890-point k-mesh for the density of states): 13 s on 16 vCPUs (AMD EPYC)."]}}